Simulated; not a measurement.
{"formula": "Y8P3NTe4", "space_group": "R-3m", "property": "plasma frequency and Fermi velocity", "method": {"name": "r²SCAN", "program": "The DFT code and BoltzTraP2 26.3.1", "known_error": "In our tests on 28 metals, its plasma frequencies missed the measured ones by 13% in the median and were mostly too high, most of all in the magnets Fe and FeSn, at 1.7 and 2.6 times the measured."}, "notes": ["BoltzTraP2 interpolated the bands from 417 irreducible k-points. The sums over the Fermi surface are at 300 K, without spin–orbit coupling. The plasma frequency is Drude's, unscreened. All electrons are taken to have one mean free path λ, which isn't calculated. Correlations that make electrons heavier are left out."], "structure": {"cell": {"a": 8.084, "c": 21.01}, "sites": [["Y", "6c", 0, 0, 0.2365], ["Y", "18h", 0.1565, 0.8435, 0.5665], ["P", "9d", 0.5, 0, 0.5], ["N", "3b", 0, 0, 0.5], ["Te", "3a", 0, 0, 0], ["Te", "9e", 0.5, 0, 0]], "relaxed_in": "r²SCAN", "starting_structure": "a calculated one from the Alexandria database"}, "values": {"plasma_frequency_eV": 2.94, "rms_fermi_velocity_1e5_m_per_s": 4.96, "resistivity_times_mean_free_path_1e-16_ohm_m2": 29.8, "lowest_plasma_frequency_eV": 1.77, "highest_plasma_frequency_eV": 3.38, "resistivity_times_mean_free_path_along_best_axis_1e-16_ohm_m2": 22.9, "resistivity_times_mean_free_path_along_worst_axis_1e-16_ohm_m2": 75.5}, "ground_state": {"method": "r²SCAN", "program": "dft", "energy_above_hull_meV_per_atom": 88, "magnetic_order": "none"}, "notes_on_the_results": {"notes": ["The plasma frequency is 3.38 eV in the ab plane and 1.77 along c, with a root mean square of 2.94. On their own k-mesh, these sums have 0.33 states per eV and atom at the Fermi level.", "The resistivity times λ is 22.9 × 10⁻¹⁶ Ω m² in the ab plane and 75.5 along c, with a harmonic mean of 29.8."]}, "run_times": {"this_property": ["r²SCAN single point with band energies, 7 runs (16 atoms, 5×5×5 k-mesh): from 7 s (bands at 65 k-points) to 52 s (bands at 320 k-points) on 16 vCPUs, summing to 3.5 min.", "BoltzTraP2, band interpolation and Boltzmann transport, 4 runs (16 atoms, 4 bands): from 3 s (65 irreducible k-points) to 5 s (417 irreducible k-points) on 4 vCPUs (AMD EPYC), summing to 17 s.", "Together these used 57 vCPU-minutes."]}}